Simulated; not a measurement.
{"material": "amorphous Ge₅₀Ti₂₆Zr₂₄ oxide", "family": "optical oxide films and glasses", "design": {"base": "Ge", "second": "Ti", "second_percent": 26, "third": "Zr", "third_percent": 24, "fourth": null, "fourth_percent": 0}, "nominal_atomic_percent": {"Ge": 16.67, "O": 66.67, "Ti": 8.67, "Zr": 8.0}, "method": "One cell of this glass, which learned potentials quenched from the melt and DFT then relaxed. One cell's values scatter about the glass's. Springs kept the hot anions from pairing. So fast a quench leaves more disorder than a real glass has, and the composition may really crystallise or unmix. VASP then calculated the cells in r²SCAN+rVV10 at one k-point, without spin. A cell counts as relaxed if no force is over 0.15 eV/Å. A learned potential proposes how the ions follow a strain or a field, and directions in which it slides are pinned. That can leave one cell's modulus a fifth too high. The moduli are Voigt's averages, an upper bound. Neighbours are counted within 1.32 times the cation's usual distance to its three nearest anions, and their means are over the cations. The mean bond length averages each kind of bond's median. The formation energy is from the elements' crystals and molecules, whose runs had their own cutoff and k-meshes, with no correction. The electrons' responses are plain r²SCAN's. The spectrum is of independent electrons on a finer mesh, with the empty bands raised by HSE06's shift. Tauc's line is fitted where α is 30,000 to 200,000 per cm, and no gap is given where it ends well below the cells' lowest transitions. The index is at 633 nm, from ε∞ in a finite field, with that spectrum's dispersion.", "check_against_measurements": {"summary": "Against measurements on dense films and bulk glasses of oxides and oxynitrides, this method's mean error, and its root-mean-square error in a change, were: density 1% low and 5% (45 cases); Young's modulus 18% low and 21% (29 cases); index 1% high and 3% (34 cases); dielectric constant κ 3% low and 37% (76 cases); Tauc gap 13% low and 23% (31 cases, and 1 with no value). Over amorphous materials of all sorts, they were 1% high and 2% for 50 bond lengths, and 1% high and 13% for 53 coordination numbers. No formation energy or thermal conductivity was compared.", "properties": {"density": {"bar": "met", "least_change_taken_as_resolved": "12%"}, "Young's modulus": {"bar": "missed, with an error in a change of 21% (23% among films), against a bar of 11% and 64% for predicting no change", "least_change_taken_as_resolved": "26%"}, "refractive index": {"bar": "missed, with an error in a change of 4.1% among films, against a bar of 3.5% and 19% for predicting no change", "least_change_taken_as_resolved": "7%"}, "dielectric constant κ": {"bar": "missed, with an error in a change of 37% (45% among films), against a bar of 15% and 90% for predicting no change", "least_change_taken_as_resolved": "57%"}, "Tauc gap": {"bar": "missed, with an error in a change of 23%, against a bar of 9% and 39% for predicting no change", "least_change_taken_as_resolved": "26%"}, "mean bond length": {"bar": "missed, with an error in a change of 2.7% among films, against a bar of 2% and 22% for predicting no change", "least_change_taken_as_resolved": "4%"}, "mean coordination number": {"bar": "missed, with an error in a change of 13% (15% among films), against a bar of 10% and 69% for predicting no change", "least_change_taken_as_resolved": "17%"}}}, "atoms_in_the_cell": {"Ge": 16, "O": 66, "Ti": 9, "Zr": 8}, "density_g_per_cm3": 4.25, "youngs_modulus_gpa": 66.39, "mean_coordination": 4.909, "mean_bond_length_angstrom": 1.916, "formation_energy_ev_per_atom": -2.581, "bulk_modulus_gpa": 54.226, "shear_modulus_gpa": 25.615, "failures": [], "structure_from_the_learned_potential": {"cubic_cell_side_angstrom": 11.122, "positions_angstrom": {"Ge": [[7.627, 5.297, 1.555], [4.401, 3.592, 5.086], [9.319, 5.775, 5.57], [6.073, 5.87, 8.362], [6.79, 10.701, 4.128], [2.449, 0.169, 7.212], [10.128, 1.349, 1.284], [7.495, 2.156, 2.45], [5.703, 9.446, 1.463], [10.842, 7.963, 8.182], [1.283, 2.926, 2.192], [6.301, 5.89, 5.137], [8.145, 8.151, 3.78], [2.418, 1.448, 4.402], [9.965, 3.914, 7.721], [1.135, 9.208, 10.602]], "O": [[7.67, 10.239, 9.175], [6.356, 5.552, 0.444], [0.096, 0.153, 1.858], [1.744, 6.57, 4.589], [3.769, 7.99, 7.945], [0.132, 6.432, 1.736], [0.391, 9.329, 9.028], [2.426, 1.845, 1.387], [9.36, 5.612, 7.376], [6.266, 8.853, 7.014], [4.743, 5.863, 9.496], [9.24, 1.069, 10.925], [5.204, 4.898, 4.206], [9.069, 5.436, 0.505], [9.924, 4.141, 9.486], [6.849, 1.725, 9.244], [1.003, 2.238, 3.788], [1.512, 2.877, 10.212], [7.131, 7.176, 8.973], [2.928, 4.24, 5.715], [10.716, 6.646, 9.394], [8.981, 2.721, 7.041], [8.095, 9.762, 4.915], [10.738, 4.836, 5.295], [4.562, 3.696, 1.167], [7.217, 4.579, 8.635], [5.691, 8.32, 0.064], [2.066, 5.798, 8.192], [1.501, 9.993, 6.604], [4.111, 10.716, 7.333], [7.794, 4.97, 5.252], [3.907, 2.345, 3.879], [9.342, 8.561, 7.58], [9.013, 1.375, 2.625], [3.402, 8.655, 5.169], [1.964, 0.801, 8.712], [10.915, 2.913, 1.263], [3.795, 6.287, 1.741], [1.828, 10.699, 11.089], [4.843, 10.914, 2.086], [4.133, 1.26, 10.633], [0.572, 7.361, 6.746], [2.52, 10.98, 3.736], [6.67, 1.309, 3.775], [11.0, 9.792, 4.382], [0.585, 3.899, 7.626], [8.186, 6.746, 2.433], [5.515, 6.054, 6.72], [7.031, 9.469, 2.781], [6.992, 10.284, 0.384], [8.685, 7.834, 10.819], [5.231, 10.288, 4.793], [2.616, 5.398, 10.649], [4.535, 8.525, 2.483], [7.607, 3.894, 2.607], [2.381, 8.0, 10.446], [11.068, 8.787, 0.714], [1.677, 8.602, 2.975], [6.604, 7.461, 4.486], [2.415, 1.537, 6.124], [9.534, 8.666, 2.606], [9.357, 7.366, 4.898], [5.466, 3.021, 6.336], [6.673, 1.75, 0.948], [7.314, 0.579, 6.62], [1.879, 4.488, 2.481]], "Ti": [[4.512, 9.095, 6.692], [4.411, 5.292, 0.446], [3.854, 9.685, 3.637], [9.823, 7.33, 1.259], [7.512, 0.673, 10.515], [2.332, 1.216, 10.421], [7.213, 8.716, 10.22], [0.113, 9.645, 2.63], [3.132, 6.861, 9.236]], "Zr": [[4.468, 1.732, 1.371], [1.402, 5.331, 6.206], [7.901, 9.856, 7.105], [8.755, 5.906, 9.651], [1.274, 8.62, 5.196], [1.021, 4.618, 9.648], [1.988, 6.447, 2.58], [7.029, 2.368, 7.384]]}}, "structure_relaxed_by_dft": {"cubic_cell_side_angstrom": 10.97, "positions_angstrom": {"Ge": [[7.718, 5.186, 1.489], [4.324, 3.51, 4.92], [9.097, 5.869, 5.508], [5.854, 5.835, 8.076], [6.703, 0.097, 4.744], [2.315, 0.12, 7.236], [10.001, 1.434, 1.258], [7.416, 2.103, 2.421], [5.488, 9.123, 1.452], [10.964, 7.715, 8.176], [1.282, 3.096, 2.199], [6.111, 5.878, 4.912], [7.859, 8.192, 3.603], [2.263, 1.46, 4.439], [9.802, 3.882, 7.544], [1.404, 8.922, 10.754]], "O": [[7.631, 10.087, 8.969], [6.669, 5.247, 0.081], [0.206, 0.266, 1.709], [1.873, 6.586, 4.404], [3.975, 7.914, 8.153], [0.34, 6.507, 1.638], [1.372, 8.454, 9.011], [2.363, 1.917, 1.409], [9.182, 5.599, 7.302], [6.316, 8.768, 6.851], [4.621, 5.681, 9.289], [9.073, 1.065, 10.788], [5.114, 4.77, 3.995], [9.211, 5.383, 0.519], [9.645, 3.988, 9.311], [6.688, 1.698, 9.09], [0.941, 2.374, 3.792], [1.311, 2.785, 10.11], [6.997, 7.047, 8.71], [2.864, 4.135, 5.59], [10.561, 6.446, 9.374], [8.835, 2.689, 6.809], [7.94, 9.795, 4.738], [10.525, 4.97, 5.104], [4.809, 3.551, 1.202], [6.956, 4.462, 8.283], [5.584, 7.924, 0.104], [2.028, 5.861, 8.133], [1.349, 9.812, 6.615], [3.995, 10.554, 7.379], [7.604, 4.988, 5.187], [3.791, 2.213, 3.801], [9.588, 8.679, 7.805], [8.912, 1.277, 2.634], [3.387, 8.614, 5.237], [1.676, 0.657, 8.72], [10.704, 3.051, 1.339], [4.191, 6.042, 1.624], [2.159, 10.416, 0.103], [4.655, 10.662, 2.098], [4.008, 1.361, 10.453], [0.521, 7.234, 6.55], [2.369, 10.788, 3.866], [6.486, 1.566, 3.809], [10.79, 9.806, 4.351], [0.57, 3.95, 7.478], [8.165, 6.592, 2.452], [5.239, 6.065, 6.467], [6.912, 9.219, 2.475], [6.421, 10.117, 0.083], [8.441, 7.69, 10.663], [5.129, 10.341, 4.834], [2.642, 5.196, 10.527], [4.141, 8.324, 2.486], [7.63, 3.823, 2.546], [2.519, 7.615, 0.143], [10.806, 8.814, 0.547], [1.546, 8.604, 2.872], [6.299, 7.444, 4.246], [2.299, 1.518, 6.167], [9.427, 8.55, 2.583], [8.877, 7.549, 5.091], [5.336, 2.911, 6.202], [6.588, 1.573, 0.971], [7.19, 0.562, 6.412], [2.028, 4.611, 2.418]], "Ti": [[4.498, 8.955, 6.737], [4.59, 5.053, 0.298], [3.842, 9.681, 3.663], [9.791, 7.239, 1.207], [7.36, 0.588, 10.309], [2.233, 1.176, 10.371], [6.992, 8.532, 10.015], [0.022, 9.645, 2.6], [3.019, 6.825, 9.314]], "Zr": [[4.402, 1.646, 1.397], [1.39, 5.344, 5.967], [8.047, 9.591, 6.954], [8.487, 5.721, 9.565], [1.253, 8.576, 5.064], [0.957, 4.557, 9.536], [2.321, 6.617, 2.294], [6.894, 2.509, 7.324]]}}, "run_times": ["melt and quench on the learned potential PET-MAD-S 1.6 (with VASP's single points, to correct its pressure), 6 runs (99 to 102 atoms): 8,403 to 11,179 s each on 4 vCPUs (AMD EPYC).", "r²SCAN+rVV10 relaxation in VASP, 6 runs (99 to 102 atoms): 1,103 to 3,698 s each on 16 vCPUs (AMD EPYC, Intel Xeon).", "r²SCAN response to a field in VASP, 4 runs (99 to 102 atoms): 1,884 to 4,055 s each on 16 vCPUs (AMD EPYC, Intel Xeon).", "r²SCAN+rVV10 force constants in VASP, 4 runs (99 to 102 atoms): 1,191 to 3,070 s each on 16 vCPUs (AMD EPYC).", "r²SCAN+rVV10 elastic constants in VASP, 6 runs (99 to 102 atoms): 2,090 to 5,204 s each on 16 vCPUs (AMD EPYC, Intel Xeon).", "HSE06 levels in VASP, 4 runs (99 to 102 atoms): 200 to 541 s each on 16 vCPUs (AMD EPYC, Intel Xeon).", "r²SCAN optical spectrum in VASP, 4 runs (99 to 102 atoms): 843 to 1,337 s each on 16 vCPUs (AMD EPYC, Intel Xeon)."]}